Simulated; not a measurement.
{"material": "amorphous Ti₁O₁.₇₁N₀.₁₉ on SiGe₃", "family": "amorphous insulators on silicon, germanium and other cubic channels", "design": {"channel": "SiGe3", "host": "Ti", "guest": null, "share": 0.1, "nitrogen": 0.1}, "what": "one periodic stack of amorphous Ti₁O₁.₇₁N₀.₁₉ and SiGe₃(001), with two interfaces", "formula": "Ti44Ge64N10O89Si24", "method": "A stack is periodic, with two abrupt interfaces on SiGe₃(001), and has no native oxide, interlayer, hydrogen or fixed charge. The insulator has just enough extra anions to take the electrons of the faces' cut bonds. The channel is an unstrained, ordered cell of eight atoms, and not a random alloy. The insulator was melted and quenched between the faces by the learned potential PET-MAD, with every mass set to 25 u, under restraints that keep the channel whole, its back bonds free of anions, the anions apart and the film unpolarised. Then r²SCAN relaxed it for up to about eight steps at one k-point, with the channel's inner planes held, and lined up the two sides by the potentials at their atoms. The insulator's edges are medians over 6 cells of the glass alone, which PET-MAD quenched and r²SCAN relaxed. They are from PBE0 with 1/ε∞ of exact exchange, in one snapshot of PET-MAD's zero-point and 300 K vibrations. The channel's edges are HSE06's at r²SCAN's lattice, with the valence edge raised as spin–orbit coupling raises r²SCAN's. The code is our DFT code, but for the channel's lattice and spin–orbit shift and the glass's ε∞, which are VASP's.", "check_against_measurements": {"summary": "This method failed its check, against internal photoemission from one group on 12 channels and photoemission from seven groups on silicon. Between channels, a change in the insulator's conduction edge over the channel's valence edge was 0.68 eV off (root mean square), where 0.5 was allowed and predicting no change gives 0.70. A change of insulator was 0.69 eV off for electrons, against 0.64, and 0.87 for holes, against 0.92. Without silica, both were about twice as far off as predicting no change. Against internal photoemission, the conduction edges of insulators other than silica lay 0.5 eV too low on silicon, on average, and 0.5 eV too high on germanium. Barriers for holes were 0.7 eV too high on average, and Al₂O₃'s and HfO₂'s on silicon 0.9 to 2.3 eV too high. Nine of the alloy channels weren't compared, SiGe among them. The channel's gap, which the barrier for electrons subtracts, is unchecked, as are the density, the permittivity and the bonds.", "properties": {}}, "caveats": ["The potential feels no long-range field, and it sets where the ions near the interface end up, and so the interface's dipole. Melting eight pairs again in r²SCAN moved their mean barriers by up to 0.7 eV, and the standard errors leave that out.", "A stack has a gap if r²SCAN gives it over 0.3 eV at its one k-point. The others are averaged in, and the mean is unsound if they are the majority.", "By our own rule, a cell is partly crystallised if its cations' strongest Bragg peak is over half a perfect crystal's. Glassy ones have 0.15 to 0.4 of it, and some lie between.", "The hybrid's gaps of these glasses can miss those of real films by about 2 eV either way. Silica's is 9.9 eV against a measured 8.9 (Afanas'ev and Stesmans, 2000)."], "this_stack": {"electron_barrier_ev": 0.784, "hole_barrier_ev": 2.31, "r2scan_gap_at_one_k_point_ev": 1.081}, "mean_of_all_stacks": {"electron_barrier_ev": 0.588, "hole_barrier_ev": 2.506, "percent_with_a_gap": 90.0}, "partly_crystallised": false, "strongest_bragg_peak_of_the_cations": 0.258, "mean_atom_of_the_channel_faces": {"bonds_to_insulator_anions": 2.0, "bonds_to_insulator_cations": 0.125, "bonds_along_the_face": 0.0, "share_with_under_four_bonds": 0.0}, "largest_force_left_ev_angstrom": 0.171, "quench_ps": 14.1, "structure_from_learned_potential": {"lattice_angstrom": [[11.229, 0.0, 0.0], [0.0, 11.229, 0.0], [0.0, 0.0, 30.794]], "sites_fractional": [["Ge", 0.0048, 0.992, 0.4519], ["Ge", 0.2008, 0.2452, 0.4578], ["Ge", 0.0447, 0.5467, 0.4524], ["Ge", 0.2659, 0.7602, 0.4443], ["Ge", 0.47, 0.9718, 0.4558], ["Ge", 0.7738, 0.2532, 0.4538], ["Ge", 0.5514, 0.5113, 0.459], ["Ge", 0.7313, 0.7501, 0.4518], ["Ge", 0.3693, 0.1361, 0.4165], ["Ge", 0.3878, 0.6078, 0.4116], ["Ge", 0.8691, 0.1099, 0.4072], ["Ge", 0.8783, 0.6349, 0.4108], ["Si", 0.1212, 0.386, 0.4069], ["Si", 0.1306, 0.8775, 0.4036], ["Si", 0.6469, 0.3787, 0.4086], ["Si", 0.6156, 0.8794, 0.407], ["Si", 0.2545, 0.0092, 0.3653], ["Si", 0.2539, 0.4977, 0.3647], ["Si", 0.7431, 0.9943, 0.3633], ["Si", 0.7587, 0.505, 0.3646], ["Ge", 0.9961, 0.2492, 0.3652], ["Ge", 0.0023, 0.7533, 0.3631], ["Ge", 0.5046, 0.2549, 0.3685], ["Ge", 0.4988, 0.7458, 0.3645], ["Ge", 0.1264, 0.1236, 0.3191], ["Ge", 0.3736, 0.3764, 0.3191], ["Ge", 0.1264, 0.6236, 0.3191], ["Ge", 0.3736, 0.8764, 0.3191], ["Ge", 0.6264, 0.1236, 0.3191], ["Ge", 0.8736, 0.3764, 0.3191], ["Ge", 0.6264, 0.6236, 0.3191], ["Ge", 0.8736, 0.8764, 0.3191], ["Ge", 0.0014, 0.9986, 0.2725], ["Ge", 0.2486, 0.2514, 0.2725], ["Ge", 0.0014, 0.4986, 0.2725], ["Ge", 0.2486, 0.7514, 0.2725], ["Ge", 0.5014, 0.9986, 0.2725], ["Ge", 0.7486, 0.2514, 0.2725], ["Ge", 0.5014, 0.4986, 0.2725], ["Ge", 0.7486, 0.7514, 0.2725], ["Ge", 0.3736, 0.1236, 0.2269], ["Ge", 0.3736, 0.6236, 0.2269], ["Ge", 0.8736, 0.1236, 0.2269], ["Ge", 0.8736, 0.6236, 0.2269], ["Si", 0.1264, 0.3764, 0.2269], ["Si", 0.1264, 0.8764, 0.2269], ["Si", 0.6264, 0.3764, 0.2269], ["Si", 0.6264, 0.8764, 0.2269], ["Si", 0.2486, 0.9986, 0.1823], ["Si", 0.2486, 0.4986, 0.1823], ["Si", 0.7486, 0.9986, 0.1823], ["Si", 0.7486, 0.4986, 0.1823], ["Ge", 0.0014, 0.2514, 0.1823], ["Ge", 0.0014, 0.7514, 0.1823], ["Ge", 0.5014, 0.2514, 0.1823], ["Ge", 0.5014, 0.7514, 0.1823], ["Ge", 0.1264, 0.1236, 0.1367], ["Ge", 0.3736, 0.3764, 0.1367], ["Ge", 0.1264, 0.6236, 0.1367], ["Ge", 0.3736, 0.8764, 0.1367], ["Ge", 0.6264, 0.1236, 0.1367], ["Ge", 0.8736, 0.3764, 0.1367], ["Ge", 0.6264, 0.6236, 0.1367], ["Ge", 0.8736, 0.8764, 0.1367], ["Ge", 0.001, 0.997, 0.0889], ["Ge", 0.2573, 0.2472, 0.0887], ["Ge", 0.0054, 0.4945, 0.089], ["Ge", 0.2499, 0.755, 0.0872], ["Ge", 0.5007, 0.993, 0.0878], ["Ge", 0.7505, 0.2536, 0.0918], ["Ge", 0.4986, 0.4998, 0.0887], ["Ge", 0.7571, 0.7446, 0.0889], ["Ge", 0.3687, 0.1121, 0.0399], ["Ge", 0.3795, 0.6294, 0.0406], ["Ge", 0.8786, 0.1344, 0.0467], ["Ge", 0.8743, 0.6081, 0.0416], ["Si", 0.1452, 0.3836, 0.0445], ["Si", 0.1192, 0.8747, 0.0402], ["Si", 0.6284, 0.3729, 0.0465], ["Si", 0.638, 0.8727, 0.0443], ["Si", 0.2181, 0.0133, 0.9932], ["Si", 0.234, 0.5304, 0.9966], ["Si", 0.7383, 0.0249, 0.0053], ["Si", 0.7371, 0.4914, 0.9974], ["Ge", 0.0361, 0.2384, 0.0038], ["Ge", 0.0092, 0.7238, 0.9944], ["Ge", 0.5273, 0.2255, 0.0022], ["Ge", 0.548, 0.7193, 0.9963], ["Ti", 0.1586, 0.3644, 0.8392], ["Ti", 0.5001, 0.2085, 0.8977], ["O", 0.8545, 0.0558, 0.7339], ["O", 0.9942, 0.3771, 0.8476], ["Ti", 0.318, 0.8851, 0.8991], ["Ti", 0.6078, 0.1262, 0.541], ["O", 0.7892, 0.7737, 0.582], ["O", 0.5801, 0.0273, 0.7336], ["O", 0.2905, 0.7244, 0.8984], ["Ti", 0.7673, 0.1911, 0.8534], ["O", 0.7564, 0.6178, 0.8925], ["O", 0.2125, 0.5357, 0.5729], ["O", 0.9648, 0.8085, 0.8543], ["O", 0.0023, 0.9042, 0.7814], ["O", 0.6275, 0.9496, 0.8116], ["O", 0.9694, 0.47, 0.7284], ["Ti", 0.0498, 0.1631, 0.9177], ["Ti", 0.6624, 0.4124, 0.5533], ["O", 0.9524, 0.6029, 0.822], ["O", 0.0356, 0.512, 0.5084], ["O", 0.8154, 0.4257, 0.5366], ["O", 0.3035, 0.1258, 0.6539], ["O", 0.0934, 0.7955, 0.6417], ["Ti", 0.0257, 0.7421, 0.7989], ["Ti", 0.1626, 0.0781, 0.6947], ["O", 0.5216, 0.9978, 0.5094], ["Ti", 0.8817, 0.8948, 0.921], ["Ti", 0.2666, 0.1097, 0.8434], ["O", 0.5455, 0.3925, 0.7725], ["O", 0.1377, 0.2783, 0.51], ["O", 0.4916, 0.5664, 0.8885], ["O", 0.6593, 0.267, 0.581], ["O", 0.7186, 0.302, 0.7071], ["Ti", 0.9385, 0.4501, 0.7946], ["Ti", 0.7072, 0.2569, 0.6477], ["O", 0.6445, 0.5948, 0.9823], ["O", 0.7811, 0.4725, 0.7811], ["O", 0.0881, 0.1039, 0.8133], ["N", 0.6429, 0.1161, 0.8845], ["O", 0.6447, 0.541, 0.5875], ["O", 0.7612, 0.353, 0.8662], ["Ti", 0.1469, 0.6468, 0.5401], ["Ti", 0.3361, 0.0892, 0.593], ["O", 0.2688, 0.7539, 0.5427], ["Ti", 0.8782, 0.3756, 0.9078], ["O", 0.4933, 0.3023, 0.852], ["O", 0.9419, 0.9386, 0.5956], ["O", 0.0422, 0.9701, 0.6981], ["O", 0.5315, 0.7553, 0.5514], ["Ti", 0.962, 0.2585, 0.6216], ["O", 0.9118, 0.3079, 0.4739], ["O", 0.0475, 0.3625, 0.663], ["Ti", 0.6183, 0.9564, 0.8707], ["Ti", 0.7034, 0.3402, 0.7633], ["O", 0.1993, 0.0812, 0.5608], ["O", 0.7365, 0.8623, 0.8933], ["O", 0.7453, 0.547, 0.6885], ["Ti", 0.642, 0.703, 0.5897], ["O", 0.2219, 0.9531, 0.8575], ["O", 0.1288, 0.6211, 0.983], ["O", 0.0588, 0.1295, 0.6405], ["N", 0.3652, 0.8574, 0.4749], ["Ti", 0.6001, 0.6112, 0.6882], ["O", 0.0035, 0.3023, 0.9504], ["N", 0.9723, 0.9865, 0.5094], ["O", 0.8934, 0.2024, 0.8952], ["O", 0.6349, 0.1117, 0.9864], ["O", 0.4706, 0.8987, 0.8802], ["Ti", 0.9918, 0.9813, 0.8369], ["Ti", 0.0724, 0.1205, 0.5295], ["O", 0.5392, 0.7592, 0.9411], ["O", 0.4543, 0.1599, 0.5644], ["O", 0.5508, 0.4345, 0.509], ["O", 0.384, 0.9396, 0.5873], ["Ti", 0.8401, 0.9133, 0.5436], ["O", 0.8873, 0.2795, 0.7785], ["O", 0.5907, 0.7207, 0.645], ["Ti", 0.8897, 0.4883, 0.6752], ["N", 0.1216, 0.1189, 0.9743], ["O", 0.535, 0.2376, 0.6528], ["O", 0.3655, 0.1163, 0.8914], ["O", 0.8241, 0.9696, 0.9682], ["O", 0.2808, 0.9379, 0.9543], ["O", 0.5886, 0.6803, 0.7401], ["N", 0.0928, 0.1962, 0.7292], ["Ti", 0.9134, 0.6518, 0.8868], ["O", 0.6423, 0.6346, 0.4738], ["O", 0.9686, 0.519, 0.9081], ["O", 0.4866, 0.4894, 0.6883], ["Ti", 0.9056, 0.8726, 0.7276], ["Ti", 0.6085, 0.7907, 0.7825], ["Ti", 0.414, 0.4413, 0.7371], ["Ti", 0.6069, 0.6783, 0.8929], ["N", 0.9472, 0.755, 0.94], ["O", 0.7916, 0.8296, 0.495], ["O", 0.1798, 0.7254, 0.8029], ["O", 0.2851, 0.2721, 0.8126], ["O", 0.6696, 0.2032, 0.4939], ["O", 0.6066, 0.7199, 0.8333], ["N", 0.8265, 0.1444, 0.64], ["O", 0.2391, 0.4858, 0.8623], ["Ti", 0.1209, 0.6964, 0.6875], ["Ti", 0.4455, 0.2468, 0.7967], ["O", 0.7878, 0.4145, 0.9572], ["O", 0.421, 0.2496, 0.7336], ["O", 0.7587, 0.8556, 0.7566], ["O", 0.8282, 0.3732, 0.6342], ["O", 0.1233, 0.1032, 0.4635], ["Ti", 0.9521, 0.7626, 0.6157], ["Ti", 0.9655, 0.3688, 0.53], ["O", 0.3036, 0.494, 0.9524], ["O", 0.175, 0.5601, 0.6616], ["N", 0.8556, 0.0617, 0.8203], ["O", 0.4403, 0.8382, 0.7736], ["O", 0.3045, 0.3471, 0.6263], ["Ti", 0.4022, 0.8447, 0.5392], ["Ti", 0.3879, 0.2643, 0.6703], ["Ti", 0.4261, 0.9991, 0.7552], ["O", 0.4951, 0.2829, 0.9502], ["O", 0.9416, 0.6181, 0.6469], ["Ti", 0.9668, 0.1442, 0.7701], ["O", 0.0381, 0.3895, 0.5856], ["O", 0.6695, 0.193, 0.7937], ["O", 0.1549, 0.6623, 0.4725], ["O", 0.9912, 0.7268, 0.7347], ["Ti", 0.1759, 0.4446, 0.6209], ["O", 0.956, 0.2052, 0.5595], ["O", 0.2695, 0.383, 0.7097], ["Ti", 0.1128, 0.3613, 0.7226], ["Ti", 0.7138, 0.0369, 0.7679], ["O", 0.7244, 0.0201, 0.555], ["O", 0.0171, 0.7146, 0.5637], ["Ti", 0.3326, 0.5683, 0.9001], ["O", 0.1594, 0.2233, 0.8802], ["Ti", 0.3123, 0.7191, 0.7659], ["O", 0.8639, 0.8633, 0.6698], ["N", 0.4063, 0.0861, 0.8054], ["O", 0.3593, 0.562, 0.7685], ["Ti", 0.9306, 0.0146, 0.6483], ["N", 0.2551, 0.7443, 0.7143], ["O", 0.2857, 0.0116, 0.7271], ["O", 0.1136, 0.4135, 0.7826], ["O", 0.0004, 0.0047, 0.9004]]}, "structure_after_r2scan": {"lattice_angstrom": [[11.229, 0.0, 0.0], [0.0, 11.229, 0.0], [0.0, 0.0, 30.794]], "sites_fractional": [["Ge", 0.0031, 0.9892, 0.4531], ["Ge", 0.1957, 0.241, 0.4584], ["Ge", 0.0429, 0.5466, 0.455], ["Ge", 0.262, 0.7574, 0.4461], ["Ge", 0.4643, 0.969, 0.4564], ["Ge", 0.7689, 0.2509, 0.454], ["Ge", 0.5491, 0.5121, 0.4593], ["Ge", 0.728, 0.7485, 0.4524], ["Ge", 0.3674, 0.1345, 0.4176], ["Ge", 0.384, 0.6073, 0.4128], ["Ge", 0.8667, 0.1068, 0.4085], ["Ge", 0.8779, 0.6351, 0.4126], ["Si", 0.1196, 0.3858, 0.4087], ["Si", 0.1285, 0.8748, 0.405], ["Si", 0.6449, 0.3792, 0.4096], ["Si", 0.6122, 0.8779, 0.4081], ["Si", 0.2519, 0.0079, 0.3658], ["Si", 0.2528, 0.4964, 0.365], ["Si", 0.7412, 0.9925, 0.3634], ["Si", 0.7583, 0.5044, 0.3649], ["Ge", 0.9947, 0.2483, 0.3658], ["Ge", 0.0014, 0.7519, 0.3632], ["Ge", 0.5033, 0.2539, 0.3685], ["Ge", 0.4971, 0.7441, 0.3647], ["Ge", 0.1264, 0.1236, 0.3191], ["Ge", 0.3736, 0.3764, 0.3191], ["Ge", 0.1264, 0.6236, 0.3191], ["Ge", 0.3736, 0.8764, 0.3191], ["Ge", 0.6264, 0.1236, 0.3191], ["Ge", 0.8736, 0.3764, 0.3191], ["Ge", 0.6264, 0.6236, 0.3191], ["Ge", 0.8736, 0.8764, 0.3191], ["Ge", 0.0014, 0.9986, 0.2725], ["Ge", 0.2486, 0.2514, 0.2725], ["Ge", 0.0014, 0.4986, 0.2725], ["Ge", 0.2486, 0.7514, 0.2725], ["Ge", 0.5014, 0.9986, 0.2725], ["Ge", 0.7486, 0.2514, 0.2725], ["Ge", 0.5014, 0.4986, 0.2725], ["Ge", 0.7486, 0.7514, 0.2725], ["Ge", 0.3736, 0.1236, 0.2269], ["Ge", 0.3736, 0.6236, 0.2269], ["Ge", 0.8736, 0.1236, 0.2269], ["Ge", 0.8736, 0.6236, 0.2269], ["Si", 0.1264, 0.3764, 0.2269], ["Si", 0.1264, 0.8764, 0.2269], ["Si", 0.6264, 0.3764, 0.2269], ["Si", 0.6264, 0.8764, 0.2269], ["Si", 0.2486, 0.9986, 0.1823], ["Si", 0.2486, 0.4986, 0.1823], ["Si", 0.7486, 0.9986, 0.1823], ["Si", 0.7486, 0.4986, 0.1823], ["Ge", 0.0014, 0.2514, 0.1823], ["Ge", 0.0014, 0.7514, 0.1823], ["Ge", 0.5014, 0.2514, 0.1823], ["Ge", 0.5014, 0.7514, 0.1823], ["Ge", 0.1264, 0.1236, 0.1367], ["Ge", 0.3736, 0.3764, 0.1367], ["Ge", 0.1264, 0.6236, 0.1367], ["Ge", 0.3736, 0.8764, 0.1367], ["Ge", 0.6264, 0.1236, 0.1367], ["Ge", 0.8736, 0.3764, 0.1367], ["Ge", 0.6264, 0.6236, 0.1367], ["Ge", 0.8736, 0.8764, 0.1367], ["Ge", 0.9982, 0.9993, 0.0901], ["Ge", 0.2559, 0.2486, 0.0891], ["Ge", 0.0029, 0.4969, 0.0901], ["Ge", 0.2463, 0.7571, 0.0879], ["Ge", 0.4976, 0.9959, 0.0878], ["Ge", 0.7468, 0.2552, 0.0929], ["Ge", 0.4955, 0.5015, 0.0896], ["Ge", 0.7533, 0.7467, 0.0895], ["Ge", 0.3649, 0.1146, 0.0388], ["Ge", 0.3746, 0.6311, 0.0416], ["Ge", 0.8733, 0.135, 0.0483], ["Ge", 0.8699, 0.6099, 0.0429], ["Si", 0.1401, 0.3845, 0.0457], ["Si", 0.1129, 0.8763, 0.0412], ["Si", 0.6207, 0.3713, 0.0477], ["Si", 0.6337, 0.8752, 0.0443], ["Si", 0.208, 0.0166, 0.9953], ["Si", 0.2269, 0.5325, 0.9991], ["Si", 0.7356, 0.0272, 0.0062], ["Si", 0.7271, 0.4954, 0.0017], ["Ge", 0.0272, 0.2411, 0.0067], ["Ge", 0.0012, 0.7264, 0.9958], ["Ge", 0.5232, 0.2283, 0.0006], ["Ge", 0.5392, 0.7241, 0.9976], ["Ti", 0.1321, 0.3666, 0.8409], ["Ti", 0.4839, 0.2226, 0.8938], ["O", 0.8435, 0.0553, 0.7348], ["O", 0.9678, 0.3779, 0.847], ["Ti", 0.3004, 0.8817, 0.902], ["Ti", 0.6026, 0.1207, 0.5407], ["O", 0.7905, 0.7676, 0.5825], ["O", 0.5749, 0.0128, 0.7378], ["O", 0.2772, 0.7198, 0.9014], ["Ti", 0.7508, 0.1951, 0.8562], ["O", 0.7397, 0.6204, 0.8933], ["O", 0.192, 0.5467, 0.5865], ["O", 0.9438, 0.8133, 0.8567], ["O", 0.9887, 0.9065, 0.7834], ["O", 0.6177, 0.959, 0.8158], ["O", 0.95, 0.4769, 0.7301], ["Ti", 0.0318, 0.1653, 0.9211], ["Ti", 0.6535, 0.4117, 0.5541], ["O", 0.9324, 0.6047, 0.8231], ["O", 0.0357, 0.5091, 0.5117], ["O", 0.808, 0.4245, 0.5384], ["O", 0.2983, 0.1181, 0.6541], ["O", 0.0836, 0.7786, 0.6497], ["Ti", 0.008, 0.7456, 0.8027], ["Ti", 0.1549, 0.0768, 0.6931], ["O", 0.5182, 0.9981, 0.5098], ["Ti", 0.8731, 0.8957, 0.9212], ["Ti", 0.248, 0.1116, 0.8454], ["O", 0.5092, 0.3856, 0.7611], ["O", 0.1342, 0.2749, 0.5113], ["O", 0.4748, 0.5571, 0.8893], ["O", 0.6458, 0.2657, 0.5819], ["O", 0.7099, 0.2936, 0.7065], ["Ti", 0.9185, 0.4508, 0.7935], ["Ti", 0.6923, 0.257, 0.6461], ["O", 0.6364, 0.6, 0.9873], ["O", 0.758, 0.4561, 0.7848], ["O", 0.0804, 0.1037, 0.8115], ["N", 0.6218, 0.1213, 0.885], ["O", 0.6374, 0.539, 0.5897], ["O", 0.7383, 0.3543, 0.8719], ["Ti", 0.1412, 0.641, 0.5436], ["Ti", 0.3311, 0.0784, 0.594], ["O", 0.2739, 0.7341, 0.5437], ["Ti", 0.8586, 0.3767, 0.9115], ["O", 0.4754, 0.3077, 0.8442], ["O", 0.9369, 0.9332, 0.5983], ["O", 0.0268, 0.9782, 0.7011], ["O", 0.5341, 0.7546, 0.5504], ["Ti", 0.9452, 0.2545, 0.6219], ["O", 0.906, 0.3065, 0.4758], ["O", 0.0138, 0.3564, 0.6664], ["Ti", 0.6015, 0.9586, 0.8742], ["Ti", 0.6719, 0.3386, 0.76], ["O", 0.1912, 0.0763, 0.5635], ["O", 0.7233, 0.871, 0.8974], ["O", 0.7254, 0.5384, 0.6914], ["Ti", 0.6422, 0.7015, 0.5891], ["O", 0.2075, 0.9566, 0.8618], ["O", 0.1225, 0.6244, 0.9863], ["O", 0.0428, 0.128, 0.6406], ["N", 0.3578, 0.8579, 0.4774], ["Ti", 0.5964, 0.6339, 0.6887], ["O", 0.9868, 0.3044, 0.9542], ["N", 0.9683, 0.9847, 0.5108], ["O", 0.8724, 0.204, 0.9], ["O", 0.6329, 0.1146, 0.9875], ["O", 0.4495, 0.9122, 0.8854], ["Ti", 0.9765, 0.9893, 0.8373], ["Ti", 0.068, 0.1191, 0.5307], ["O", 0.5266, 0.7538, 0.9412], ["O", 0.4498, 0.1523, 0.5678], ["O", 0.5443, 0.4364, 0.5099], ["O", 0.3767, 0.9281, 0.5882], ["Ti", 0.8374, 0.9113, 0.544], ["O", 0.9043, 0.277, 0.7737], ["O", 0.5982, 0.7382, 0.6438], ["Ti", 0.8702, 0.4827, 0.6757], ["N", 0.1099, 0.1212, 0.9768], ["O", 0.5154, 0.2625, 0.6564], ["O", 0.3457, 0.1395, 0.8929], ["O", 0.824, 0.9735, 0.9696], ["O", 0.2683, 0.9393, 0.9564], ["O", 0.5871, 0.6964, 0.742], ["N", 0.1036, 0.207, 0.7266], ["Ti", 0.8971, 0.6517, 0.888], ["O", 0.6406, 0.6333, 0.4757], ["O", 0.9512, 0.5191, 0.9099], ["O", 0.4638, 0.5406, 0.6882], ["Ti", 0.8902, 0.8763, 0.7303], ["Ti", 0.586, 0.8089, 0.7849], ["Ti", 0.3982, 0.4942, 0.7388], ["Ti", 0.587, 0.6731, 0.8928], ["N", 0.9369, 0.7547, 0.9414], ["O", 0.7835, 0.8292, 0.4967], ["O", 0.1623, 0.7345, 0.8111], ["O", 0.2536, 0.2739, 0.8132], ["O", 0.6667, 0.2041, 0.4956], ["O", 0.5796, 0.7373, 0.8371], ["N", 0.8107, 0.1413, 0.6406], ["O", 0.215, 0.4821, 0.8664], ["Ti", 0.1021, 0.6823, 0.6969], ["Ti", 0.4037, 0.2546, 0.7927], ["O", 0.7735, 0.4182, 0.9609], ["O", 0.408, 0.1855, 0.7323], ["O", 0.7515, 0.8603, 0.7619], ["O", 0.8082, 0.3705, 0.6327], ["O", 0.1207, 0.0986, 0.466], ["Ti", 0.9476, 0.7604, 0.618], ["Ti", 0.9564, 0.3655, 0.5305], ["O", 0.2938, 0.4932, 0.9547], ["O", 0.1452, 0.5236, 0.6825], ["N", 0.8418, 0.0684, 0.8231], ["O", 0.4236, 0.8524, 0.7756], ["O", 0.2663, 0.3443, 0.6383], ["Ti", 0.3981, 0.835, 0.5397], ["Ti", 0.3718, 0.2594, 0.677], ["Ti", 0.4062, 0.0223, 0.7524], ["O", 0.4938, 0.2873, 0.9484], ["O", 0.9249, 0.6094, 0.6466], ["Ti", 0.9738, 0.1427, 0.7645], ["O", 0.025, 0.3844, 0.5883], ["O", 0.6674, 0.2017, 0.7934], ["O", 0.15, 0.6624, 0.4753], ["O", 0.9768, 0.7269, 0.7388], ["Ti", 0.1456, 0.4417, 0.6281], ["O", 0.9477, 0.2031, 0.5595], ["O", 0.2876, 0.3806, 0.7246], ["Ti", 0.1053, 0.379, 0.7238], ["Ti", 0.7062, 0.0412, 0.7703], ["O", 0.7214, 0.0191, 0.5566], ["O", 0.0197, 0.7231, 0.5657], ["Ti", 0.3168, 0.5641, 0.9016], ["O", 0.1326, 0.2264, 0.8813], ["Ti", 0.295, 0.7374, 0.7743], ["O", 0.8553, 0.8597, 0.6718], ["N", 0.3835, 0.0913, 0.8071], ["O", 0.365, 0.5925, 0.7834], ["Ti", 0.9168, 0.013, 0.6499], ["N", 0.2413, 0.7227, 0.721], ["O", 0.2614, 0.9939, 0.7276], ["O", 0.1001, 0.4261, 0.7832], ["O", 0.9891, 0.0091, 0.9009]]}, "definitions": "The barrier for holes is the channel's valence edge less the insulator's, and that for electrons is the insulator's conduction edge less the channel's. By our own rule, the glass's valence edge passes over one filled level for every 20 anions, which in oxides usually puts it 0.2 to 0.7 eV under the highest, and with nitrogen can put it further. Its conduction edge passes over up to as many empty levels that are spread over fewer than ten atoms.", "run_times": ["r²SCAN and HSE06 on the channel's crystal in our DFT code (8 atoms): 227 s on 16 vCPUs (AMD EPYC).", "melt, quench and vibrations of the glass with PET-MAD, 6 runs (105 atoms): 2,280 to 2,873 s each on 4 vCPUs (AMD EPYC).", "r²SCAN relaxation of the glass in our DFT code, 6 runs (105 atoms): 161 to 489 s each on 16 vCPUs (AMD EPYC).", "levels of the glass in our DFT code, once with HSE06 and twice with dielectric-dependent PBE0, 6 runs (105 atoms): 326 to 529 s each on 16 vCPUs (AMD EPYC, Intel Xeon).", "melt and quench of the insulator on the channel with PET-MAD, 10 runs (231 atoms): 1,015 to 1,447 s each on 16 vCPUs (AMD EPYC).", "r²SCAN relaxation of the stack in our DFT code, 10 runs (231 atoms): 223 to 638 s each on 16 vCPUs (AMD EPYC, Intel Xeon)."]}